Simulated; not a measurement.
{"formula": "Ca5RhAg4", "space_group": "P4/mmm", "property": "optical response and colour of a metal", "method": {"name": "r²SCAN", "program": "dft", "known_error": "In our tests on 21 metals, its reflectance near 633 nm missed the measured one by 4 percentage points in the median, but by 19 to 28 in copper, TiN and AuAl₂, and in an earlier test by 38 in VN."}, "notes": ["The spectrum is that of independent particles, without local fields or spin–orbit coupling. The free electrons' damping isn't calculated, but taken as 0.1 eV. The transitions between bands are smeared by 0.1 eV, and their lifetimes, which would smooth peaks and dips, are left out.", "A reflectance is a flat surface's at normal incidence, and the colour is that of its mirror reflection in daylight. They and ε are means over polarisations. The film is free-standing and has that mean ε, and the sunlight is AM1.5G. The sphere is far smaller than the wavelength, and a value for a range is a mean over photon energy.", "r²SCAN puts the filled d bands of Ag too high, so any transitions from them begin too low, in a true metal by some tenths of an eV.", "The lowest plasmon is taken as the first energy at which ε₁ rises through zero with an ε₂ under 2, or under 5 if that zero is sharp. The strongest peak of energy loss can lie far higher. Over 8 eV ε₁ often grazes zero, so the plasmon can be many eV wide, and another zero could have counted. Its energy hasn't been tested against measurement."], "structure": {"cell": {"a": 3.581, "c": 18.561}, "sites": [["Ca", "1a", 0, 0, 0], ["Ca", "2g", 0, 0, 0.2047], ["Ca", "2g", 0, 0, 0.4133], ["Rh", "1d", 0.5, 0.5, 0.5], ["Ag", "2h", 0.5, 0.5, 0.1024], ["Ag", "2h", 0.5, 0.5, 0.3088]], "relaxed_in": "r²SCAN", "starting_structure": "a calculated one from the Alexandria database"}, "values": {"unscreened_plasma_energy_of_free_electrons_eV": 5.08, "least_unscreened_plasma_energy_over_polarisations_eV": 4.95, "polarisation_of_plasmon_and_onset": "none, as they are those of the mean ε", "lowest_plasmon_eV": 10.26, "interband_onset_eV": null, "reflectance_percent": {"450 nm": 60, "550 nm": 66, "633 nm": 68, "650 nm": 69}, "permittivity_at_633_nm": {"ε1": -9.1, "ε2": 8.2}, "interband_ε2": {"0.5 eV": 39, "0.75 eV": 25, "1 eV": 19, "1.25 eV": 17, "1.5 eV": 11, "2 eV": 7.8, "3 eV": 3.5, "5 eV": 3.6}, "plasmonic_quality_−ε1/ε2_at_633_nm": 1.1, "colour_CIELAB": {"L*": 85, "a*": -1, "b*": 5, "C*": 5}, "sunlight_absorbed_by_an_opaque_piece_percent": 29, "daylight_through_a_10_nm_film_percent": 46, "width_of_hyperbolic_range_eV": 0.0, "absorption_of_a_small_sphere_in_water_um2_per_um3": {"400 to 700 nm": 46, "700 to 1350 nm": 5.3}, "mean_interband_ε2_from_800_to_2500_nm": 21}, "ground_state": {"method": "r²SCAN", "program": "dft", "energy_above_hull_meV_per_atom": 37, "magnetic_order": "none"}, "notes_on_the_results": {"notes": ["The free electrons' plasma energy is 5.08 eV (4.9 across c and 5.3 along c). The mean ε₁ first rises through zero at 3.96 eV, but with an ε₂ of 2.8 that is too damped to count as a plasmon. With such a loss a zero counts only if its width is under a fifth of its energy, and this one's width is 1.91 eV. The lowest zero that is sharp, or has little loss, is the plasmon at 10.26 eV.", "Up to 8 eV, the mean ε₂ of the transitions between bands has a local peak of 4.7 at 5.4 eV. It is already over 1 at 0.3 eV, the lowest energy that is looked at, so no onset is given. A clear window, in which it stays under 1 just above the plasmon, is looked for only where the plasmon lies under 5 eV.", "At 633 nm, depending on the polarisation, it reflects 67% across c and 70% along c, a contrast of 2 points by the unrounded values.", "Between 0.5 and 5 eV, a small sphere of it in water absorbs with its most prominent peak at 3.40 eV, where its cross-section for each volume is 89 μm² per μm³ and ε is −1.6 + 2.8i for the polarisation that absorbs most. The sphere's plasmon needs ε₁ near −3.5 and a small ε₂.", "From 7.65 eV to 8 eV, the highest that is looked at, ε₁ is negative for one polarisation and positive for another, and that is the widest of several such stretches. But to count as hyperbolic it has to be larger in size than ε₂ in both, and no such range is 0.05 eV wide. Within that stretch it comes nearest at 7.80 eV, where ε is −0.21 + 2.2i across c and 0.21 + 2.1i along c."]}, "run_times": {"this_property": ["r²SCAN single point with independent-particle optics (10 atoms, 288 k-points, 171 bands, k·p interpolation between the k-points): 2.2 min on 4 vCPUs (AMD EPYC)."]}}